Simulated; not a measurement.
{"step": "TiBr4* → TiBr3* + Br*", "face": "C54-TiSi₂(111)", "about": "Part of a network of reactions for the thermal atomic layer deposition of TiSi2 on itself. The slab was cut from the crystal at rev-vdW-DF2's lattice (a = 4.805, b = 8.267, c = 8.541 Å), and is 6.9 Å thick, with its lowest 42% of atoms held and Si outermost. In rev-vdW-DF2 it had the lowest surface energy of 26 endings of 9 low-index faces that aren't polar, each in its smallest cell, at chemical potentials midway between those of the film's equilibria with its two neighbouring solids. In rev-vdW-DF2's tests of this slab with Cl, CO and an adatom, a finer k-mesh than the energies' moved an energy of adsorption by up to 0.01 eV (1.1%), a wider cell (where the site was the same) by 0.006 eV (0.5%), and more held layers by 0.04 eV (3.5%), where the percentages are of those energies' mean size. The film is taken to be this form of the crystal, though it may grow in another, or be amorphous.", "method": "Plane-wave PAW DFT in our DFT code. rev-vdW-DF2 made the structures and vibrations, from starts that learned potentials proposed, and r²SCAN+rVV10, optB88-vdW and RPBE are single points on those structures. optB88-vdW is close kin to rev-vdW-DF2, so their agreement shows little, and RPBE has no dispersion, so it binds large fragments too weakly. A star marks what is adsorbed. Each fragment is alone in its cell on a clean face, where a film that grows is crowded and rough. Energies are electronic, with no zero-point energy unless they say so. The slab is Ti24Si48, with its lowest 30 atoms held, in a cell of 1.36 nm² by 22.5 Å, with a dipole correction. Its k-mesh is 2×2 shifted for structures and 3×3 for energies, which are extrapolated from a Gaussian smearing of 0.2 eV. Each energy had a search for lower electronic states. rev-vdW-DF2's also tested for a magnet, and the other methods have spin only where it found one. Wavenumbers are with the slab held still, so by the reduced mass the stretch of a bond to one of its atoms is too low, by up to about half where that atom is much the lighter. Reactants and products are each at their lowest found, and apart, from runs that aren't among those timed here. For a metal complex that any cycle doses, a whole silane, H2, O2, O3 and N2O, that is only among the forms in which it lands from the gas. Free molecules and solids were relaxed in rev-vdW-DF2 too, in cells and meshes of their own, and each method has one cutoff for them and the slab. Atoms count as bonded within 1.22 times the sum of their covalent radii plus 0.1 Å, and hollows of different stacking aren't told apart.", "search": "The learned potential PET-MAD began 18 scans and 40 guesses with the bonds half made, and refined the lowest, which it also tried at 24 other places. Another learned potential climbed from 32 copies of the lowest tops. DFT tried 4 of the lowest paths, and a lower one may exist. Moves between sites and conformers are taken to be faster than the step. One calculator jumped between all these structures, which is the likely cause of any warning on its trajectory's energy.", "known_errors": ["Against 15 barriers of small molecules on Ru, Rh, Ir and NiAl, derived from measurements (three are those of functionals that match molecular beams, one of them RPBE), the mean absolute error was 0.41 eV (46% of the mean size) in rev-vdW-DF2, 0.50 (55%) in r²SCAN+rVV10, 0.35 (39%) in optB88-vdW and 0.16 (18%) in RPBE. On average rev-vdW-DF2 put the 7 from the gas 0.56 eV (77%) too low, the 5 splittings on the surface 0.29 eV (31%) too low and the 3 recombinations 0.28 eV (22%) too high. In rev-vdW-DF2, 29 differences between them of over 0.2 eV (0.87 on average) were 58% off, and 86% had the right sign. So rev-vdW-DF2 missed our pass mark (0.2 eV and 25%, with differences under 50% off and 85% right in sign). RPBE met it. Trends between faces are barely tested. No measured case had a halogen, a precursor or a large ligand, or was on Mo or a silicide.", "In all 26 whole reactions that were checked against tabulated enthalpies (of metal halides, carbonyls and RuO₄), all four methods put the way from the gaseous precursor to the film too far uphill, by a mean 1.6 to 1.9 eV a molecule (47% to 57% of the mean size). Their spread doesn't show this error, and how it's shared among the steps is unknown.", "A random 162 steps were searched again on PET-MAD alone, about three times as hard and from another seed. In rev-vdW-DF2 its top was over 0.1 eV lower (about 14% of a typical barrier) in 24, and that much higher in 11. Only 10 of the lower ones were converged saddles that lead to the products, and those were at most 0.5 eV lower.", "As a test of the program alone, VASP made r²SCAN+rVV10 single points on the same structures for 1099 steps of smaller fragments without spin. Its barriers differed from our DFT code's by a mean 0.004 eV (0.6% of their mean size), and by at most 0.03."], "outcome": "The top is a saddle that was converged on DFT's forces, with a negative curvature along its mode. DFT relaxations from its two sides gave the structures before and after it. Those could stop at 0.05 eV/Å, so either may be a shelf and no true minimum.", "top_above_the_reactants_eV": {"rev-vdW-DF2": 0.22, "r²SCAN+rVV10": 0.26, "optB88-vdW": 0.23, "RPBE": 0.14, "range": "0.12 eV, 56% of their mean size (0.04 eV without RPBE)"}, "top_above_the_free_molecule_eV": {"rev-vdW-DF2": -0.77, "r²SCAN+rVV10": -0.71, "optB88-vdW": -0.75, "RPBE": 0.68, "range": "1.45 eV, 199% of their mean size (0.06 eV without RPBE)", "signs": "differ, but only by RPBE's"}, "reaction_energy_eV": {"rev-vdW-DF2": -0.23, "r²SCAN+rVV10": -0.18, "optB88-vdW": -0.14, "RPBE": -0.25, "range": "0.11 eV, 55% of their mean size (0.09 eV without RPBE)", "signs": "agree"}, "rates": {"about": "By transition-state theory, at kT/h over the highest in free energy of the top and the two sides, with no tunnelling, diffusion or count of equivalent paths. Where two fragments meet, a constant is per site, and is to be multiplied by both coverages. The adsorbate's atoms vibrate harmonically on a rigid slab, with imaginary modes and those under 50 cm⁻¹ raised to that, which understates the entropy of what is loosely bound.", "°C": [200, 300, 400], "forward": {"rev-vdW-DF2_zero_point_change_to_the_top_eV": -0.01, "rev-vdW-DF2_prefactor_over_the_top_at_300_°C_per_s": "2.4e+12", "log10_rate_constant_per_s": {"rev-vdW-DF2": [10.1, 10.5, 10.8], "r²SCAN+rVV10": [9.6, 10.1, 10.5], "optB88-vdW": [10.0, 10.4, 10.7], "RPBE": [10.9, 11.2, 11.4], "range": [1.3, 1.1, 0.9], "range_without_RPBE": [0.5, 0.4, 0.3]}}, "backward": {"rev-vdW-DF2_zero_point_change_to_the_top_eV": 0.01, "rev-vdW-DF2_prefactor_over_the_top_at_300_°C_per_s": "5.8e+11", "log10_rate_constant_per_s": {"rev-vdW-DF2": [6.9, 7.8, 8.3], "r²SCAN+rVV10": [7.0, 7.8, 8.4], "optB88-vdW": [7.7, 8.4, 8.9], "RPBE": [7.6, 8.3, 8.8], "range": [0.8, 0.6, 0.6], "range_without_RPBE": [0.8, 0.6, 0.6]}}, "from_the_gas": {"about": "Of an ideal gas that is trapped at every collision, and then either leaves or takes this step, on 15 sites a nm².", "collisions_per_site_and_s_at_10_Pa": [4200.0, 3800.0, 3500.0], "log10_chance_per_collision": {"rev-vdW-DF2": [0.0, 0.0, 0.0], "r²SCAN+rVV10": [0.0, 0.0, -0.1], "optB88-vdW": [0.0, 0.0, -0.1], "RPBE": [-12.4, -10.9, -9.9], "range": [12.4, 10.9, 9.9], "range_without_RPBE": [0.0, 0.0, 0.1]}}}, "in_rev-vdW-DF2": {"apart": {"TiBr4*": "Ti to 2 Si and 1 Ti; Br to 1 Ti (×2)", "TiBr3*": "Ti to 4 Si and 2 Ti; Br to 1 Ti (×2)", "Br*": "Br to 1 Si and 1 Ti"}, "along_the_path": {"before": {"eV_against_the_top_on_the_structures_mesh": -0.14, "parting_Ti1–Br3_Å": 2.7, "bonded": "Ti to 4 Si and 2 Ti; Br to 1 Si (×2); Br to 1 Si and 1 Ti; Br to 1 Ti"}, "top": {"eV_against_the_top_on_the_structures_mesh": 0.0, "parting_Ti1–Br3_Å": 3.61, "bonded": "Ti to 2 Si and 1 Ti; Br to 1 Si and 1 Ti; Br to 1 Si; Br to 1 Ti"}, "after": {"eV_against_the_top_on_the_structures_mesh": -0.05, "parting_Ti1–Br3_Å": 4.37, "bonded": "Ti to 2 Si; Br to 1 Si and 1 Ti; Br to 1 Si; Br to 1 Ti"}}, "at_the_top": {"bonds_to_the_slab_Å": {"Ti1–Si(s)": [2.51, 2.79], "Ti1–Ti(s)": [3.39], "Br3–Si(s)": [2.53], "Br3–Ti(s)": [2.82], "Br4–Si(s)": [2.68], "Br5–Ti(s)": [2.81]}, "own_bonds_Å": {"Ti1–Br2": 2.39, "Ti1–Br4": 2.54, "Ti1–Br5": 2.5}, "bader_charge_e": -0.65, "bader_charges_e": {"Ti1": 1.46, "Br2": -0.47, "Br3": -0.55, "Br4": -0.54, "Br5": -0.55}, "work_function_eV": {"clean": 4.68, "with_it": 4.99}, "d_band_centre_of_the_bonded_atoms_when_clean_eV": 1.13, "largest_move_of_a_slab_atom_Å": 0.45, "wavenumbers_cm-1": "22i 29 36 47 57 73 83 86 98 107 129 134 226 265 279", "structure_Å": "Ti1 0.00 0.00 1.52; Br2 -0.26 -1.82 3.05; Br3 0.53 3.57 1.60; Br4 -2.05 1.22 2.40; Br5 2.43 0.37 1.97; Ti(s) 2.42 0.31 -0.84; Si(s) -1.39 -1.14 -0.62; Si(s) 0.98 -1.71 -0.04; Ti(s) -0.63 4.16 -0.90; Si(s) 1.33 2.63 -0.61; Si(s) -2.27 2.46 0.03"}}, "notes": ["In RPBE the reactant lies above the free molecule at this structure, so that method's rates here mean little."], "run_times": ["a search for a fragment's poses with the learned potential PET-MAD (77 atoms): 675 s on 16 vCPUs (AMD EPYC).", "a search for a step's saddles with the learned potential PET-MAD (77 atoms): 1,013 s on 16 vCPUs (AMD EPYC).", "rev-vdW-DF2 search for a saddle and its ends in our DFT code, with the learned potential PET-MAD choosing the steps, 2 runs (77 atoms): 287 to 5,877 s each on 16 vCPUs (AMD EPYC, Intel Xeon).", "rev-vdW-DF2 relaxation of a slab in our DFT code (72 atoms): 25 s on 16 vCPUs (AMD EPYC).", "rev-vdW-DF2 single point on a slab in our DFT code, with a search for lower electronic states, 3 runs (72 to 77 atoms): 15 to 239 s each on 16 vCPUs (AMD EPYC).", "r²SCAN+rVV10 single point on a slab in our DFT code, with a search for lower electronic states, 2 runs (72 to 77 atoms): 68 to 140 s each on 16 vCPUs (AMD EPYC).", "optB88-vdW single point on a slab in our DFT code, with a search for lower electronic states, 2 runs (72 to 77 atoms): 23 to 46 s each on 16 vCPUs (AMD EPYC).", "RPBE single point on a slab in our DFT code, with a search for lower electronic states, 2 runs (72 to 77 atoms): 31 to 36 s each on 16 vCPUs (AMD EPYC).", "searches for saddles and their ends with a learned potential, and not DFT (77 atoms): 23 s on one shared H100.", "rev-vdW-DF2 force constants of an adsorbate by finite differences in our DFT code (77 atoms): 250 s on 16 vCPUs (AMD EPYC)."]}